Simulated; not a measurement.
{"material": "amorphous SiO₂/largely crystalline HfO₂ with an oxide layer of 50% Tc and 50% Y, at 3.6×10¹⁴ cations/cm²", "family": "thinner and thicker dipole layers between amorphous silica and largely crystalline hafnia", "design": {"dopant": "Tc", "codopant": "Y", "share": 50, "cations": 4}, "added_cations_1e14_per_cm2": {"Tc": 1.81, "Y": 1.81}, "method": "Learned potentials made this structure. NEP89 quenched the two films, and PET-MAD relaxed them, and then, with every mass set to 25 u, melted the middle of the stack at 5000 K, held it at 3200 K for 4.5 ps, cooled it to 1400 K in 9 ps and then to 100 K, and relaxed it. r²SCAN at 500 eV (PAW, Γ point, dipole correction) then relaxed it for up to 12 steps, towards 0.12 eV/Å. Atoms tagged 0 stayed where the potentials put them, and those tagged 2 moved as one body. The undoped stacks' and crystalline oxides' values were calculated beforehand in the DFT code, with the same PAW files. A threshold shift is the vacuum step of a blank, which is the same stack with a layer of HfO₂, less this stack's. In trials with Tc alone, at eight cations a cell, no chain of bonds joined the silica to the hafnia in 8 of 11 cells. The shift of such a cell is that of two separate faces with the oxide between them, and not of a bonded gate stack. The blank's layer has as many cations as this one. What HSE06 adds to the blank is taken from a blank with eight. No cell was tested for whether bonds still join the silica to the hafnia.", "check_against_measurements": "At this dose the method failed its check. With La, Al and Y, mean shifts from the blank were 0.165 V off, where predicting no shift gives 0.166, though the three came out in the measured order. From the stack with no layer, which wasn't the check's zero, they were 0.05 V off. The measured values were interpolated or scaled from other doses, and the other elements and quantities are unchecked at this one. No measured shift was compared for Tc. Measured with Y alone, in other stacks: −0.14 V for 0.1 nm of its oxide, and −0.22 V for 0.7 nm (Zheng et al., IEEE Transactions on Electron Devices, 2022).", "limits": "There is no silicon channel, gate metal or fixed charge, and the layer was put at the interface by hand. The potentials have no explicit long-range electrostatics. PET-MAD's energies favour large dipoles more than r²SCAN's do, so it probably exaggerates differences between layers. The slab's free faces can set its gap. The melt's height is fixed by an assumed volume for each oxide, which the added thickness mostly repeats.", "note": "This is one small glass. Its step scatters from glass to glass by 0.6 to 1.2 V, depending on the layer, so only the mean of many is a prediction. A state's shares are as the DFT code divides it among the atoms, and another division would give other shares.", "zero_of_the_shifts": "The blank only adds HfO₂ to HfO₂, which should shift nothing, yet its vacuum step lies 0.21 ± 0.05 V from that of the stack with no layer, for an unknown cause. So the zero of these shifts is unsure by about that much, and those from the blank were mostly more negative than the measured ones.", "threshold_shift_of_all_cells_V": {"mean": -0.266, "standard_error": 0.083, "cells": 114, "mean_from_the_stack_with_no_layer": -0.044}, "r2SCAN": {"vacuum_step_hafnia_less_silica_eV": -1.379, "slab_gap_eV": 1.636, "highest_filled_state_shares": {"O": 0.93, "Si": 0.03, "Hf": 0.02, "Y": 0.01, "Tc": 0.01}, "lowest_empty_state_shares": {"O": 0.47, "Si": 0.0, "Hf": 0.02, "Y": 0.0, "Tc": 0.51}, "threshold_shift_V": -0.503, "largest_force_left_eV_per_angstrom": 0.564, "dopants": {"Tc": {"effective_coordination_number": 4.09, "oxygen_bond_angstrom": 1.748, "share_of_its_oxygens_on_Si": 0.11, "share_of_its_oxygens_on_Hf": 0.56}, "Y": {"effective_coordination_number": 5.16, "oxygen_bond_angstrom": 2.254, "share_of_its_oxygens_on_Si": 0.5, "share_of_its_oxygens_on_Hf": 0.67}}, "Si_O_Si_bridges": 44, "oxygens_on_one_Si": 8, "O_O_bonds": 0}, "structure_from_the_learned_potentials": {"cell_angstrom": [10.5, 10.5, 28.0], "elements": "O O Si O O O O Si O O O Si O O O Si O Si Si O O O O O O O Si O Si Si O O O Si O O Si O Si O Si O O O O Si O O Si O Si O O O O Si O O Si O O Si Si O O Si Si O Si Si O O O Hf O Hf O Hf Hf Hf Hf Hf O O O O O Hf O O O O O O O Hf O Hf O Hf O Hf O O Hf O Hf O Hf O O O Hf O O O O Hf O O O O O Hf O Hf Hf O O O Hf O Hf O O O O Hf O Hf O O O O O O O O O Y Tc O Tc O O Y O O", "tags": "01110110011110011111010011011001010100000110011000001100011110110000110111122212122222121112121122212221112212111122212212121121121111112222212111111111111111", "positions_angstrom": [[8.967, 6.445, 8.058], [2.357, 0.795, 14.012], [2.203, 4.461, 11.848], [5.026, 6.578, 9.794], [9.405, 0.626, 7.944], [8.37, 5.31, 12.546], [9.43, 4.862, 10.241], [9.169, 3.607, 6.189], [5.308, 5.463, 5.231], [7.578, 10.001, 15.051], [7.51, 9.059, 12.515], [6.906, 5.163, 13.333], [3.581, 5.305, 11.658], [7.286, 8.563, 7.822], [1.901, 3.538, 7.471], [2.363, 2.401, 14.259], [8.382, 10.366, 10.298], [2.056, 4.366, 8.872], [9.708, 10.286, 9.324], [2.711, 9.384, 9.449], [4.008, 9.13, 7.311], [3.658, 4.645, 8.895], [6.119, 5.39, 7.663], [0.86, 5.498, 8.732], [5.773, 9.763, 10.636], [6.318, 3.609, 13.099], [3.455, 10.267, 8.306], [7.961, 2.971, 11.169], [2.022, 10.142, 10.712], [6.698, 5.622, 6.111], [3.082, 10.198, 5.149], [0.573, 0.216, 10.132], [2.336, 0.606, 7.483], [7.313, 9.268, 10.906], [7.866, 4.524, 5.764], [2.546, 3.255, 12.884], [9.377, 0.523, 6.318], [7.292, 7.122, 5.756], [1.704, 3.716, 5.869], [3.676, 7.601, 5.016], [1.979, 0.696, 5.888], [3.297, 0.643, 11.076], [5.925, 6.148, 12.463], [3.804, 6.419, 7.195], [4.608, 0.813, 8.829], [6.397, 3.091, 11.519], [5.621, 1.745, 11.248], [8.884, 2.026, 5.865], [8.414, 7.812, 8.733], [9.402, 3.874, 7.774], [4.685, 5.792, 8.386], [0.396, 0.261, 5.74], [1.815, 3.774, 10.38], [1.137, 5.55, 12.37], [2.661, 4.949, 5.306], [9.754, 5.168, 8.679], [0.123, 4.007, 5.507], [10.072, 3.392, 12.622], [9.976, 3.341, 14.293], [5.815, 4.302, 10.64], [7.698, 7.827, 10.203], [7.172, 8.71, 6.188], [9.041, 4.095, 11.595], [3.531, 2.759, 15.328], [8.358, 9.813, 5.819], [4.127, 9.036, 5.694], [3.829, 6.07, 5.612], [2.122, 2.226, 5.312], [5.044, 5.648, 11.147], [4.822, 0.595, 10.47], [5.762, 9.239, 5.522], [9.771, 8.72, 8.862], [0.863, 2.721, 14.828], [5.781, 0.486, 18.699], [0.225, 4.248, 19.331], [3.799, 9.458, 21.45], [0.297, 5.576, 22.93], [2.046, 1.621, 22.553], [3.695, 8.649, 17.644], [7.294, 4.214, 21.46], [5.694, 5.509, 18.723], [2.047, 6.873, 22.558], [9.037, 5.624, 20.978], [7.299, 8.021, 22.984], [9.035, 0.373, 20.967], [0.297, 8.019, 22.98], [2.077, 7.402, 18.0], [0.296, 4.21, 21.455], [9.131, 9.267, 17.288], [3.822, 9.904, 19.205], [7.257, 9.601, 19.311], [5.55, 8.343, 21.169], [8.899, 7.494, 15.45], [2.046, 5.623, 20.974], [7.319, 6.653, 17.527], [8.807, 5.7, 16.392], [7.294, 2.768, 22.982], [7.296, 9.459, 21.45], [9.043, 3.097, 21.166], [8.98, 3.201, 18.852], [9.046, 8.343, 21.166], [0.296, 9.458, 21.451], [7.291, 0.326, 22.924], [4.726, 7.16, 18.312], [7.349, 8.441, 16.638], [0.302, 9.524, 19.382], [9.042, 1.623, 22.552], [5.545, 3.097, 21.168], [1.739, 0.566, 18.846], [5.548, 5.625, 20.976], [5.12, 10.014, 13.464], [8.572, 0.907, 12.824], [1.33, 9.642, 13.919], [5.456, 4.442, 17.065], [3.798, 0.324, 22.923], [2.048, 3.094, 21.163], [0.297, 2.767, 22.975], [0.44, 8.206, 16.942], [5.544, 0.374, 20.964], [3.797, 8.018, 22.98], [7.317, 4.297, 19.395], [2.047, 8.344, 21.166], [10.171, 10.461, 14.743], [5.548, 6.872, 22.563], [3.573, 8.988, 15.53], [3.776, 3.278, 17.254], [5.544, 1.619, 22.553], [3.038, 1.931, 18.484], [3.811, 4.594, 19.215], [0.288, 0.326, 22.923], [9.061, 10.482, 18.902], [3.821, 7.621, 13.217], [1.742, 5.472, 18.657], [8.622, 2.627, 14.742], [9.966, 8.82, 12.996], [9.966, 4.914, 14.851], [7.293, 5.577, 22.94], [9.045, 6.874, 22.562], [3.793, 2.766, 22.982], [3.797, 4.21, 21.457], [2.044, 0.371, 20.97], [2.207, 4.503, 17.108], [3.796, 5.576, 22.932], [5.679, 9.528, 17.259], [6.064, 7.798, 15.039], [7.729, 1.545, 18.711], [1.092, 7.951, 15.056], [7.135, 5.206, 14.915], [1.811, 9.823, 17.26], [10.312, 6.653, 13.542], [4.714, 8.594, 14.251], [1.774, 9.272, 12.028], [8.706, 10.017, 13.706], [10.378, 6.329, 17.521], [10.409, 1.553, 18.638], [6.783, 3.04, 15.777], [5.494, 1.831, 17.275], [8.476, 3.82, 17.074]]}, "structure_after_r2SCAN": {"cell_angstrom": [10.5, 10.5, 28.0], "elements": "O O Si O O O O Si O O O Si O O O Si O Si Si O O O O O O O Si O Si Si O O O Si O O Si O Si O Si O O O O Si O O Si O Si O O O O Si O O Si O O Si Si O O Si Si O Si Si O O O Hf O Hf O Hf Hf Hf Hf Hf O O O O O Hf O O O O O O O Hf O Hf O Hf O Hf O O Hf O Hf O Hf O O O Hf O O O O Hf O O O O O Hf O Hf Hf O O O Hf O Hf O O O O Hf O Hf O O O O O O O O O Y Tc O Tc O O Y O O", "tags": "01110110011110011111010011011001010100000110011000001100011110110000110111122212122222121112121122212221112212111122212212121121121111112222212111111111111111", "positions_angstrom": [[8.967, 6.445, 8.058], [1.98, 0.924, 13.701], [2.026, 4.597, 11.755], [4.941, 6.683, 9.734], [9.405, 0.626, 7.944], [8.156, 5.397, 12.408], [9.338, 4.889, 10.203], [9.169, 3.607, 6.189], [5.308, 5.463, 5.231], [7.428, 10.135, 15.105], [7.406, 9.112, 12.559], [6.703, 5.334, 13.198], [3.373, 5.515, 11.601], [7.286, 8.563, 7.822], [1.901, 3.538, 7.471], [2.061, 2.487, 14.112], [8.442, 10.379, 10.339], [2.051, 4.371, 8.852], [9.73, 10.283, 9.321], [2.723, 9.351, 9.428], [4.008, 9.13, 7.311], [3.652, 4.65, 8.893], [6.119, 5.39, 7.663], [0.86, 5.498, 8.732], [5.846, 9.869, 10.615], [6.114, 3.761, 13.041], [3.455, 10.267, 8.306], [7.771, 3.04, 11.122], [2.029, 10.063, 10.71], [6.698, 5.622, 6.111], [3.082, 10.198, 5.149], [0.6, 0.18, 10.132], [2.336, 0.606, 7.483], [7.344, 9.31, 10.927], [7.866, 4.524, 5.764], [2.334, 3.448, 12.843], [9.377, 0.523, 6.318], [7.292, 7.122, 5.756], [1.704, 3.716, 5.869], [3.676, 7.601, 5.016], [1.979, 0.696, 5.888], [3.291, 0.565, 11.097], [5.709, 6.316, 12.392], [3.804, 6.419, 7.195], [4.608, 0.813, 8.829], [6.213, 3.194, 11.479], [5.458, 1.84, 11.25], [8.884, 2.026, 5.865], [8.414, 7.812, 8.733], [9.402, 3.874, 7.774], [4.685, 5.792, 8.386], [0.396, 0.261, 5.74], [1.771, 3.778, 10.34], [0.9, 5.659, 12.167], [2.661, 4.949, 5.306], [9.754, 5.168, 8.679], [0.123, 4.007, 5.507], [9.9, 3.475, 12.544], [9.736, 3.455, 14.203], [5.623, 4.416, 10.626], [7.715, 7.861, 10.22], [7.172, 8.71, 6.188], [8.865, 4.153, 11.53], [3.242, 2.737, 15.175], [8.358, 9.813, 5.819], [4.127, 9.036, 5.694], [3.829, 6.07, 5.612], [2.122, 2.226, 5.312], [4.855, 5.786, 11.094], [4.801, 0.613, 10.461], [5.762, 9.239, 5.522], [9.77, 8.72, 8.853], [0.59, 2.787, 14.759], [5.289, 0.719, 18.306], [-0.161, 4.361, 18.949], [3.4, 9.589, 21.033], [-0.102, 5.708, 22.512], [1.647, 1.752, 22.136], [3.341, 8.808, 17.163], [6.896, 4.345, 21.043], [5.384, 5.704, 18.333], [1.648, 7.005, 22.141], [8.638, 5.755, 20.561], [6.9, 8.153, 22.567], [8.636, 0.504, 20.549], [-0.102, 8.151, 22.563], [1.825, 7.543, 17.654], [-0.102, 4.342, 21.038], [8.749, 9.282, 17.117], [3.418, 9.918, 18.827], [6.8, 9.692, 18.736], [5.151, 8.475, 20.752], [8.586, 7.703, 15.241], [1.647, 5.754, 20.557], [7.082, 6.752, 17.399], [8.507, 5.926, 16.154], [6.895, 2.9, 22.565], [6.897, 9.591, 21.033], [8.644, 3.229, 20.749], [8.603, 3.336, 18.481], [8.647, 8.475, 20.749], [-0.103, 9.59, 21.034], [6.892, 0.458, 22.507], [4.641, 7.453, 17.71], [6.857, 8.624, 16.716], [-0.007, 9.681, 18.949], [8.644, 1.754, 22.135], [5.146, 3.228, 20.751], [1.421, 0.712, 18.436], [5.149, 5.757, 20.559], [5.227, 10.817, 13.934], [8.583, 0.924, 12.956], [1.271, 9.612, 13.85], [5.082, 4.659, 16.696], [3.399, 0.455, 22.506], [1.649, 3.225, 20.746], [-0.102, 2.898, 22.558], [0.092, 8.379, 16.695], [5.145, 0.505, 20.547], [3.398, 8.15, 22.563], [6.907, 4.411, 19.001], [1.648, 8.475, 20.749], [10.053, 10.278, 14.926], [5.149, 7.004, 22.145], [3.166, 9.057, 14.86], [3.47, 3.447, 17.027], [5.146, 1.751, 22.136], [2.973, 1.915, 18.256], [3.451, 4.796, 18.824], [-0.11, 0.457, 22.506], [8.701, 10.672, 18.515], [4.493, 8.647, 12.464], [1.329, 5.627, 18.274], [8.372, 2.734, 14.586], [9.919, 8.956, 12.893], [9.73, 5.041, 14.697], [6.895, 5.708, 22.523], [8.647, 7.005, 22.145], [3.395, 2.897, 22.565], [3.398, 4.342, 21.04], [1.645, 0.502, 20.553], [1.791, 4.529, 16.804], [3.398, 5.707, 22.515], [5.15, 9.903, 16.757], [5.807, 8.089, 14.888], [7.361, 1.684, 18.384], [0.849, 7.869, 14.912], [6.898, 5.434, 14.763], [1.534, 9.999, 16.812], [10.107, 6.769, 13.354], [4.766, 9.194, 14.008], [1.79, 9.132, 11.995], [8.621, 10.014, 13.824], [10.084, 6.518, 17.321], [10.088, 1.687, 18.216], [6.46, 3.218, 15.46], [5.242, 2.118, 16.959], [8.142, 4.021, 16.757]]}, "run_times": ["melt and quench of 2 cells with the learned potential PET-MAD, 64 runs (158 atoms): 2,080 to 5,128 s each on 4 vCPUs (AMD EPYC, Intel Xeon).", "r²SCAN relaxation, 128 runs (158 atoms): 125 to 677 s each on 16 vCPUs (AMD EPYC, Intel Xeon).", "HSE06 single point, 3 runs (158 atoms): 720 to 1,061 s each on 16 vCPUs (AMD EPYC)."]}